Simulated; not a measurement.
{"formula": "MgCu2Au", "space_group": "Pmmn", "property": "plasma frequency and Fermi velocity", "method": {"name": "r²SCAN", "program": "The DFT code and BoltzTraP2 26.3.1", "known_error": "In our tests on 28 metals, its plasma frequencies missed the measured ones by 13% in the median and were mostly too high, most of all in the magnets Fe and FeSn, at 1.7 and 2.6 times the measured."}, "notes": ["BoltzTraP2 interpolated the bands from 1980 irreducible k-points. The sums over the Fermi surface are at 300 K, without spin–orbit coupling. The plasma frequency is Drude's, unscreened. All electrons are taken to have one mean free path λ, which isn't calculated. Correlations that make electrons heavier are left out."], "values": {"plasma_frequency_eV": 7.4, "rms_fermi_velocity_1e5_m_per_s": 10.4, "resistivity_times_mean_free_path_1e-16_ohm_m2": 9.79, "lowest_plasma_frequency_eV": 6.82, "highest_plasma_frequency_eV": 8.12, "resistivity_times_mean_free_path_along_best_axis_1e-16_ohm_m2": 8.24, "resistivity_times_mean_free_path_along_worst_axis_1e-16_ohm_m2": 11.5}, "structure": {"origin_choice": 2, "cell": {"a": 4.432, "b": 5.484, "c": 4.738}, "sites": [["Mg", "2a", 0.25, 0.25, 0.1626], ["Cu", "4e", 0.25, 0.5007, 0.6591], ["Au", "2b", 0.25, 0.75, 0.1807]], "relaxed_in": "r²SCAN", "starting_structure": "a calculated one from the Open Quantum Materials Database"}, "ground_state": {"method": "r²SCAN", "program": "dft", "energy_above_hull_meV_per_atom": 92, "magnetic_order": "none"}, "notes_on_the_results": {"notes": ["The plasma frequency is 8.12 eV along a, 7.21 along c and 6.82 along b, with a root mean square of 7.40. On their own k-mesh, these sums have 0.28 states per eV and atom at the Fermi level.", "The resistivity times λ is 8.24 × 10⁻¹⁶ Ω m² along a, 10.2 along c and 11.5 along b, with a harmonic mean of 9.79."]}, "run_times": {"this_property": ["r²SCAN single point with band energies (8 atoms, 360 k-points, bands at 112 k-points): 16 s on 4 vCPUs (AMD EPYC).", "r²SCAN single point with band energies, 7 runs (8 atoms, 360 k-points): from 8 s (bands at 300 k-points) to 18 s (bands at 990 k-points) on 16 vCPUs (AMD EPYC), summing to 1.7 min.", "BoltzTraP2, band interpolation and Boltzmann transport, 4 runs (8 atoms, 6 bands): from 10 s (112 irreducible k-points) to 30 s (1,980 irreducible k-points) on 4 vCPUs (AMD EPYC), summing to 61 s.", "Together these used 32 vCPU-minutes."]}}